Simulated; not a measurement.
{"step": "CCC* → C2* + C*", "face": "CoAl(110)", "about": "Part of a network of reactions for the thermal atomic layer deposition of CoAl on itself. The slab was cut from the crystal at rev-vdW-DF2's lattice (a = 2.839 Å), and is 6.2 Å thick, with its lowest 50% of atoms held and Al and Co outermost. It's the face that NiAl and RhAl have lowest in rev-vdW-DF2, and its surface energy is 5% above that of CoAl's own lowest, (210), at the middle of the film's range of chemical potentials. In rev-vdW-DF2's tests of this slab with Cl, CO and an adatom, a finer k-mesh than the energies' moved an energy of adsorption by up to 0.02 eV (0.8%), a wider cell (where the site was the same) by 0.006 eV (0.3%), and more held layers by 0.04 eV (1.9%), where the percentages are of those energies' mean size. The clean slab has no moment in rev-vdW-DF2, but r²SCAN+rVV10 has a magnetic state that is 41 meV an atom lower, which isn't used.", "method": "Plane-wave PAW DFT in our DFT code. rev-vdW-DF2 made the structures and vibrations, from starts that learned potentials proposed, and r²SCAN+rVV10, optB88-vdW and RPBE are single points on those structures. optB88-vdW is close kin to rev-vdW-DF2, so their agreement shows little, and RPBE has no dispersion, so it binds large fragments too weakly. A star marks what is adsorbed. Each fragment is alone in its cell on a clean face, where a film that grows is crowded and rough. Energies are electronic, with no zero-point energy unless they say so. The slab is Al32Co32, with its lowest 32 atoms held, in a cell of 0.91 nm² by 20 Å, with a dipole correction. Its k-mesh is 2×2 shifted for structures and 3×3 shifted for energies, which are extrapolated from a Gaussian smearing of 0.2 eV. Each energy had a search for lower electronic states. rev-vdW-DF2's also tested for a magnet, and the other methods have spin only where it found one. Wavenumbers are with the slab held still, so by the reduced mass the stretch of a bond to one of its atoms is too low, by up to about half where that atom is much the lighter. Reactants and products are each at their lowest found, and apart, from runs that aren't among those timed here. Atoms count as bonded within 1.22 times the sum of their covalent radii plus 0.1 Å, and hollows of different stacking aren't told apart.", "search": "The learned potential PET-MAD began 18 scans and 40 guesses with the bonds half made, and refined the lowest, which it also tried at 24 other places. Another learned potential climbed from 32 copies of the lowest tops. DFT tried 2 of the lowest paths, and a lower one may exist. Moves between sites and conformers are taken to be faster than the step. One calculator jumped between all these structures, which is the likely cause of any warning on its trajectory's energy.", "known_errors": ["Against 15 barriers of small molecules on Ru, Rh, Ir and NiAl, derived from measurements (three are those of functionals that match molecular beams, one of them RPBE), the mean absolute error was 0.41 eV (46% of the mean size) in rev-vdW-DF2, 0.50 (55%) in r²SCAN+rVV10, 0.35 (39%) in optB88-vdW and 0.16 (18%) in RPBE. On average rev-vdW-DF2 put the 7 from the gas 0.56 eV (77%) too low, the 5 splittings on the surface 0.29 eV (31%) too low and the 3 recombinations 0.28 eV (22%) too high. In rev-vdW-DF2, 29 differences between them of over 0.2 eV (0.87 on average) were 58% off, and 86% had the right sign. So rev-vdW-DF2 missed our pass mark (0.2 eV and 25%, with differences under 50% off and 85% right in sign). RPBE met it. Trends between faces are barely tested. No measured case had a halogen, a precursor or a large ligand, or was on Mo or a silicide.", "No measured case had B, Si, P, a bare cluster or a C–C scission, and the error in an energy of formation grows with each atom.", "A random 162 steps were searched again on PET-MAD alone, about three times as hard and from another seed. In rev-vdW-DF2 its top was over 0.1 eV lower (about 14% of a typical barrier) in 24, and that much higher in 11. Only 10 of the lower ones were converged saddles that lead to the products, and those were at most 0.5 eV lower.", "As a test of the program alone, VASP made r²SCAN+rVV10 single points on the same structures for 1099 steps of smaller fragments without spin. Its barriers differed from our DFT code's by a mean 0.004 eV (0.6% of their mean size), and by at most 0.03."], "outcome": "The top is a saddle that was converged on DFT's forces, with a negative curvature along its mode. DFT relaxations from its two sides gave the structures before and after it. Those could stop at 0.05 eV/Å, so either may be a shelf and no true minimum.", "top_above_the_reactants_eV": {"rev-vdW-DF2": 1.19, "r²SCAN+rVV10": 1.14, "optB88-vdW": 1.2, "RPBE": 1.41, "range": "0.27 eV, 22% of their mean size (0.06 eV without RPBE)"}, "reaction_energy_eV": {"rev-vdW-DF2": -0.07, "r²SCAN+rVV10": -0.11, "optB88-vdW": -0.14, "RPBE": 0.18, "range": "0.32 eV, 256% of their mean size (0.07 eV without RPBE)", "signs": "differ, but only by RPBE's"}, "rates": {"about": "By transition-state theory, at kT/h over the highest in free energy of the top and the two sides, with no tunnelling, diffusion or count of equivalent paths. Where two fragments meet, a constant is per site, and is to be multiplied by both coverages. The adsorbate's atoms vibrate harmonically on a rigid slab, with imaginary modes and those under 50 cm⁻¹ raised to that, which understates the entropy of what is loosely bound.", "°C": [200, 300, 400], "forward": {"rev-vdW-DF2_zero_point_change_to_the_top_eV": -0.03, "rev-vdW-DF2_prefactor_over_the_top_at_300_°C_per_s": "3.5e+12", "log10_rate_constant_per_s": {"rev-vdW-DF2": [0.1, 2.3, 3.8], "r²SCAN+rVV10": [0.7, 2.8, 4.3], "optB88-vdW": [0.0, 2.2, 3.8], "RPBE": [-2.2, 0.4, 2.2], "range": [2.9, 2.4, 2.1], "range_without_RPBE": [0.7, 0.6, 0.5]}}, "backward": {"rev-vdW-DF2_zero_point_change_to_the_top_eV": -0.03, "rev-vdW-DF2_prefactor_over_the_top_at_300_°C_per_s": "5.4e+12", "log10_rate_constant_per_s": {"rev-vdW-DF2": [-0.4, 1.9, 3.5], "r²SCAN+rVV10": [-0.3, 2.0, 3.6], "optB88-vdW": [-1.2, 1.3, 3.0], "RPBE": [-0.1, 2.1, 3.7], "range": [1.1, 0.8, 0.7], "range_without_RPBE": [0.9, 0.7, 0.6]}}}, "in_rev-vdW-DF2": {"apart": {"CCC*": "C to 1 Al and 2 Co (×2); C to 1 Co", "C*": "C to 3 Al and 2 Co", "C2*": "C to 1 Al and 2 Co (×2)"}, "along_the_path": {"before": {"eV_against_the_top_on_the_structures_mesh": -0.85, "parting_C2–C3_Å": 1.37, "bonded": "C to 2 Al and 1 Co; C to 1 Al and 1 Co; C to 1 Al and 2 Co"}, "top": {"eV_against_the_top_on_the_structures_mesh": 0.0, "parting_C2–C3_Å": 1.86, "bonded": "C to 2 Al and 1 Co (×2); C to 2 Al and 2 Co"}, "after": {"eV_against_the_top_on_the_structures_mesh": -0.46, "parting_C2–C3_Å": 2.53, "bonded": "C to 2 Al and 1 Co (×2); C to 3 Al and 2 Co"}}, "at_the_top": {"bonds_to_the_slab_Å": {"C1–Co(s)": [1.84], "C1–Al(s)": [2.06, 2.13], "C2–Co(s)": [1.88], "C2–Al(s)": [2.19, 2.23], "C3–Co(s)": [1.77, 1.79], "C3–Al(s)": [2.11, 2.13]}, "own_bonds_Å": {"C1–C2": 1.32, "C2–C3": 1.86}, "bader_charge_e": -2.68, "bader_charges_e": {"C1": -0.88, "C2": -0.56, "C3": -1.25}, "work_function_eV": {"clean": 5.0, "with_it": 5.12}, "d_band_centre_of_the_bonded_atoms_when_clean_eV": -0.72, "largest_move_of_a_slab_atom_Å": 0.35, "wavenumbers_cm-1": "384i 357 379 421 448 497 545 759 1411", "structure_Å": "C1 0.00 0.00 1.11; C2 -1.07 0.77 1.18; C3 -1.31 2.49 0.50; Al(s) 0.49 1.55 -0.14; Al(s) -1.43 -1.04 -0.07; Co(s) 1.11 -0.88 -0.07; Co(s) -2.42 1.20 -0.06; Al(s) -2.97 3.71 0.01; Co(s) -0.34 3.86 -0.08"}}, "doubts": ["Some of these results are doubtful; see the notes after them."], "notes_on_the_results": {"doubts": ["CCC* has a moment, but r²SCAN+rVV10 would make the whole slab a magnet. So that method ran without spin, and its energy includes rev-vdW-DF2's change with spin, of -0.00 eV.", "CCC* had the program's warning on its electronic state: unconfirmed state.", "C2* had the program's warning on its electronic state: unconfirmed nonmagnetic state."]}, "run_times": ["a search for a fragment's poses with the learned potential PET-MAD (67 atoms): 341 s on 16 vCPUs (Intel Xeon).", "a search for a step's saddles with the learned potential PET-MAD (67 atoms): 320 s on 16 vCPUs (Intel Xeon).", "rev-vdW-DF2 search for a saddle and its ends in our DFT code, with the learned potential PET-MAD choosing the steps (67 atoms): 413 s on 16 vCPUs (AMD EPYC).", "rev-vdW-DF2 relaxation of a slab in our DFT code (64 atoms): 17 s on 16 vCPUs (AMD EPYC).", "rev-vdW-DF2 single point on a slab in our DFT code, with a search for lower electronic states, 3 runs (64 to 67 atoms): 13 to 433 s each on 16 vCPUs (AMD EPYC).", "r²SCAN+rVV10 single point on a slab in our DFT code, with a search for lower electronic states, 2 runs (64 to 67 atoms): 79 to 127 s each on 16 vCPUs (AMD EPYC).", "optB88-vdW single point on a slab in our DFT code, with a search for lower electronic states, 2 runs (64 to 67 atoms): 28 to 53 s each on 16 vCPUs (AMD EPYC).", "RPBE single point on a slab in our DFT code, with a search for lower electronic states, 2 runs (64 to 67 atoms): 27 to 34 s each on 16 vCPUs (AMD EPYC).", "searches for saddles and their ends with a learned potential, and not DFT (67 atoms): 16 s on one shared H100.", "rev-vdW-DF2 force constants of an adsorbate by finite differences in our DFT code (67 atoms): 180 s on 16 vCPUs (AMD EPYC)."]}